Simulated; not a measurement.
{"formula": "B2S3", "space_group": "R-3c", "property": "band gap", "method": {"name": "HSE06, without phonons or spin–orbit coupling, but for the values that name the coupling", "program": "dft", "known_error": "In our tests on 150 semiconductors to which it gave 1 to 4 eV, HSE06 missed the measured gap by 0.3 eV on average, and was up to about 1 eV too narrow in ionic ones."}, "notes": ["HSE06's band edges were sought on its k-mesh, at points where the ground state's bands lie at or near their edges, and where its own levels pointed to a narrower gap. So a place that symmetry doesn't fix is usually taken from those bands, and is only rough.", "Coordinates of k are in the reciprocal axes of the conventional cell."], "structure": {"cell": {"a": 5.438, "c": 20.955}, "sites": [["B", "12c", 0, 0, 0.0838], ["S", "18e", 0.3309, 0, 0.25]], "relaxed_in": "r²SCAN+rVV10", "starting_structure": "a calculated one from the Open Quantum Materials Database"}, "values": {"band_gap_eV": 2.13, "gap_type": "indirect, but nearly direct", "valence_top_at": "near k = (0.01, 0, 0.42)", "conduction_bottom_at": "Γ", "least_direct_gap_eV": 2.15, "least_direct_gap_at": "Γ", "band_gap_with_spin_orbit_eV": 2.11}, "measured": ["Measured on B2S3 (phase not stated): band gap 3.7 eV."], "ground_state": {"method": "r²SCAN+rVV10", "program": "dft", "energy_above_hull_meV_per_atom": 79, "band_gap_eV": 1.49, "magnetic_order": "none"}, "notes_on_the_results": {"notes": ["At their nearest, the two edges' k-points lie 0.13 Å⁻¹ apart.", "The gap with spin–orbit coupling is HSE06's, less the 0.02 eV that the coupling takes from the gap in r²SCAN on this structure.", "The remaining notes are on the crystal's structure and ground state.", "The crystal lies 79 meV per atom above another structure of this formula, a measured one (COD 1510827) in space group P2_1/c."]}, "run_times": {"this_property": ["HSE06 single point with band energies (10 atoms, 108 k-points, bands at 2 k-points): 10 s on 16 vCPUs (AMD EPYC).", "r²SCAN single point, 2 runs (10 atoms): 9 s (108 k-points) and 13 s (245 k-points) on 4 vCPUs (Intel Xeon).", "r²SCAN single point with band energies, 4 runs (10 atoms, 108 k-points): from 9 s (bands at 50 k-points) to 11 s (bands at 7 k-points) on 4 vCPUs (Intel Xeon), summing to 40 s.", "r²SCAN+SOC single point with band energies (10 atoms, 108 k-points, with a search for the band edges over many further k-points): 5 s on 16 vCPUs (Intel Xeon).", "Together these used 8.1 vCPU-minutes.", "Of these, the runs added for a study of the band edges with spin–orbit coupling (methods run: r²SCAN, r²SCAN+SOC) used 5.5 vCPU-minutes.", "A calculation may also rest on runs that weren't added for it."]}}